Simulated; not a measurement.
{"formula": "Y4AlSi4", "space_group": "C2/m", "property": "relaxed structure and formation energy", "method": {"name": "r²SCAN", "program": "dft", "known_error": "On alloys and other crystals with few anions or none in our tests, it missed measured formation enthalpies by 0.05 eV per atom and volumes by 1.5% on average. Its competing phases and elements may have used any of our builds. Put on one zero, their energies agreed within 0.13 meV per atom in nine of ten, but about one magnetic run in fifty ended in another state."}, "notes": ["A learned potential took the relaxation's first steps, and DFT finished it. No distortion of lower symmetry was looked for, except any that an order of spins or orbitals brings, so the crystal may be unstable against one.", "The hull is built from a list of measured and predicted phases of these elements, in the same method. Most of those were relaxed by a learned potential and then loosely by DFT, which in a few left the potential's cell as it was.", "In our tests the cohesive energies of 22 transition metals missed by 0.4 eV per atom on average, and a compound carries its elements' errors in proportion.", "The states at the Fermi level are averaged over about 0.1 eV.", "A label such as Y1 counts that element's sites, in the structure's order.", "The formation energy is relative to hcp Y (ferromagnetic in r²SCAN, unlike the real metal; the moments lower that metal by about 40 meV per Y atom), fcc Al and diamond Si.", "Our list of phases has no other structure of this formula, so none was compared."], "values": {"formation_energy_eV_per_atom": -0.825, "energy_above_hull_meV_per_atom": 6, "cohesive_energy_eV_per_atom": 5.13, "band_gap_eV": 0.0, "states_at_fermi_level_per_eV_per_atom": 0.45, "unenhanced_sommerfeld_coefficient_mJ_per_K2_per_mol_of_atoms": 1.05, "density_g_per_cm3": 4.35, "volume_Å3_per_atom": 20.98, "magnetic_order": "none", "dimensions_of_bonding": 3, "is_polar": false, "nearest_neighbours_Å": {"Si–Si": 2.44, "Al–Si": 2.66, "Y–Si": 2.95}, "neighbours": {"Y1": "7 Si at 2.95 to 3.09 Å, 1 Al at 3.32 Å and 6 Y (1 at 3.60, 3 at 3.61 and 2 at 3.68 Å)", "Y2": "6 Si (2 at 2.97, 3 at 3.01 and 1 at 3.07 Å), 3 Al (2 at 3.28 and 1 at 3.40 Å) and 5 Y (2 at 3.57 and 3 at 3.61 Å)", "Al": "4 Si at 2.66 Å and 8 Y (4 at 3.28, 2 at 3.32 and 2 at 3.40 Å)", "Si1": "2 Si at 2.44 and 2.50 Å (105° apart) and 7 Y (2 at 2.95, 3 at 2.97 and 2 at 3.09 Å)", "Si2": "1 Si at 2.44 Å, 2 Al at 2.66 Å and 6 Y (2 at 2.96, 3 at 3.01 and 1 at 3.07 Å)"}, "lowest_mixture_of_other_formulas": [{"formula": "Y3AlSi3", "space_group": "Cmcm", "share_of_atoms": 0.778, "formation_energy_eV_per_atom": -0.811, "structure_is_by_analogy": true}, {"formula": "YSi", "space_group": "Cmcm", "share_of_atoms": 0.222, "formation_energy_eV_per_atom": -0.9, "structure_is_from": "the Materials Project"}], "energy_above_that_mixture_meV_per_atom": 6}, "structure": {"cell": {"a": 10.512, "b": 4.156, "c": 9.198, "beta": 109.98}, "sites": [["Y", "4i", 0.1072, 0, 0.3834], ["Y", "4i", 0.2487, 0, 0.842], ["Al", "2a", 0, 0, 0], ["Si", "4i", 0.3912, 0, 0.388], ["Si", "4i", 0.4597, 0, 0.1601]], "relaxed_in": "r²SCAN", "before_relaxation": {"source": "a guess, made by putting other elements into another crystal's structure, and relaxing or resizing it with learned potentials", "space_group": "C2/m", "cell": {"a": 10.492, "b": 4.188, "c": 9.113, "beta": 109.63}, "sites": [["Y", "4i", 0.108, 0, 0.3835], ["Y", "4i", 0.2452, 0, 0.8417], ["Al", "2a", 0, 0, 0], ["Si", "4i", 0.3917, 0, 0.3896], ["Si", "4i", 0.4616, 0, 0.1593]]}}, "notes_on_the_results": {"notes": ["The relaxed crystal is itself among the listed phases, one built by analogy with a form of Y₄Co₄Ga.", "No lower state came from starting with parallel or opposed spins."]}, "run_times": {"relaxation_and_ground_state": ["The learned potential PET-MAD, first guess at the structure, which DFT may not use (9 atoms): 18 s on 4 vCPUs (AMD EPYC).", "r²SCAN single point, 3 runs (9 atoms): from 8 s (200 k-points, light settings) to 11 s (48 k-points, spin-polarised) on 4 vCPUs (AMD EPYC), summing to 29 s.", "r²SCAN single point, 9 runs: from 6 s (9 atoms, 180 k-points, spin-polarised, light settings) to 11 s (18 atoms, 90 k-points, spin-polarised, light settings) on 16 vCPUs (AMD EPYC), summing to 78 s.", "r²SCAN relaxation (9 atoms, 240 k-points, 6 steps): 9 s on 16 vCPUs (AMD EPYC).", "r²SCAN single point with band energies (9 atoms, 240 k-points, bands at 314 k-points): 10 s on 16 vCPUs (AMD EPYC).", "Together these used 29 vCPU-minutes."]}}